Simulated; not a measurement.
{"formula": "NaTlFeCl5", "space_group": "C2/c", "property": "band gap", "method": {"name": "HSE06, without phonons or spin–orbit coupling, but for the values that name the coupling", "program": "dft", "known_error": "In our tests on 44 magnetic insulators of 3d metals, HSE06 missed the measured gap, mostly an edge of absorption, by 0.7 eV on average, and was usually too wide."}, "notes": ["Whether the gap is direct is judged in the zone of the magnetic cell, which is twice as large as the crystal's primitive cell and folds its bands.", "Excitations within a partly filled d shell can absorb light far below this gap.", "That is with the moments along c, and is only an estimate, since a magnet's band edges may be other states in the two methods.", "The remaining notes are on the crystal's structure and ground state.", "r²SCAN+U+rVV10 can choose the wrong magnetic order, or give one to a crystal that really has none."], "structure": {"cell": {"a": 9.02, "b": 12.102, "c": 9.146, "beta": 113.69}, "sites": [["Na", "4a", 0, 0, 0], ["Tl", "4e", 0, 0.3278, 0.25], ["Fe", "4e", 0, 0.6764, 0.25], ["Cl", "4e", 0, 0.0939, 0.25], ["Cl", "8f", 0.121, 0.2178, 0.6327], ["Cl", "8f", 0.1716, 0.4269, 0.9433]], "relaxed_in": "r²SCAN+U+rVV10 (U = 2.5 eV on Fe)", "starting_structure": "a calculated one from the Alexandria database"}, "values": {"band_gap_eV": 2.69, "gap_type": "direct", "least_direct_gap_eV": 2.69, "band_gap_with_spin_orbit_eV": 2.68, "sizes_of_the_largest_moments_within_atomic_spheres_μB": {"Fe": 3.94, "Cl": 0.15}}, "ground_state": {"method": "r²SCAN+U+rVV10", "program": "dft", "energy_above_hull_meV_per_atom": 52, "band_gap_eV": 2.0, "band_gap_with_spin_orbit_eV": 1.99, "magnetic_order": "antiferromagnetic"}, "notes_on_the_results": {"notes": ["The gap with spin–orbit coupling is HSE06's, less the 0.01 eV that the coupling takes from the gap in r²SCAN+U+rVV10 on this structure."]}, "run_times": {"this_property": ["HSE06 single point with band energies (32 atoms, 6 k-points, bands at 6 k-points, spin-polarised): 2.1 min on 32 vCPUs (Intel Xeon)."]}}